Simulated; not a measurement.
{"formula": "Dy2S3", "space_group": "Pnma", "property": "phonon spectrum", "method": {"name": "harmonic phonons by finite displacements in r²SCAN", "program": "Our DFT code for the forces and phonopy 4.13 for the interpolation, with our own scripts for the force constants and sums", "known_error": "In our tests of r²SCAN on insulators without moments, the highest optical frequency at Γ, without any longitudinal shift, was typically 1.3% from the measured one (91 crystals) and the entropy at 298 K 1.2% (62), with nine in ten within about 6 and 4%, but one soft polar mode was 30% too low."}, "notes": ["The force constants are from frozen waves at 8 distinct wavevectors, on a superlattice that is at least 7 Å across.", "The LO–TO splitting is from Born charges and ε∞ found by perturbation theory in our DFT code with r²SCAN.", "On a superlattice under 10 Å across the displacements may be off by 5% or more, since it has few of the long waves on which they rest.", "The sums over the modes are given whether or not the crystal survives to each temperature, and leave out anharmonicity and thermal expansion.", "The sums also lack the part of the 4f electrons that are held in the core.", "An instability between the calculated wavevectors could be missed, as could a weak one to a uniform strain.", "The Debye temperature is that of a Debye spectrum with the same mean frequency, and can lie far from the usual one, which rests on the sound waves.", "The dispersion's lines are in the reciprocal axes of the conventional cell, and run from Γ up to the wave that doubles the primitive cell. A point with * is interpolated, which is least sure for the lowest branches, and can make a real mode imaginary. At ζ = 0 the longitudinal modes have their shift for that direction. On a superlattice under 10 Å across, a low mode with * can be off by half or more, as one was in our test of HfVGe.", "Wavevectors q are in the reciprocal axes of the conventional cell.", "Our tests of these vibrations against measurement had no crystal with a partly filled 4f shell in the core.", "The remaining notes are on the crystal's structure and ground state.", "A real form can lie above another if it is made at high pressure or temperature. DFT can also misrank two forms, as r²SCAN puts rutile above anatase, and hcp Co above bcc.", "Dy is calculated as trivalent, with its 4f electrons held in the core, so their moment and levels are left out. Its PAW file is pslibrary's, regenerated with an added f projector that was set by agreement with VASP."], "caution": "The crystal's structure or ground state is in some doubt; see the notes after the results.", "structure": {"cell": {"a": 10.617, "b": 3.862, "c": 10.468}, "sites": [["Dy", "4c", 0.0102, 0.25, 0.1866], ["Dy", "4c", 0.1918, 0.25, 0.5039], ["S", "4c", 0.1191, 0.25, 0.9444], ["S", "4c", 0.2727, 0.25, 0.1955], ["S", "4c", 0.4539, 0.25, 0.873]], "relaxed_in": "r²SCAN", "starting_structure": "a measured one from the Crystallography Open Database"}, "values": {"has_imaginary_modes": false, "highest_frequency_cm-1": 345, "optical_frequencies_at_gamma_cm-1": [48, 63, 63, 73, 75, 75, 77, 79, 81, 82, 83, 90, 92, 105, 119, 123, 124, 125, 131, 138, 158, 168, 173, 176, 177, 183, 184, 185, 203, 204, 206, 220, 228, 229, 229, 231, 234, 234, 237, 248, 248, 248, 250, 255, 258, 260, 269, 278, 282, 286, 290, 296, 312, 325, 333, 333, 345], "frequencies_at_zone_boundary_cm-1": {"q = (1/2, 0, 0)": [38, 38, 39, 39, 63, 63, 74, 74, 75, 75, 76, 76, 81, 81, 87, 87, 106, 106, 125, 125, 129, 129, 149, 149, 170, 170, 181, 181, 182, 182, 191, 191, 211, 211, 225, 225, 232, 232, 233, 233, 245, 245, 248, 248, 257, 257, 259, 259, 268, 268, 281, 281, 296, 296, 316, 316, 323, 323, 343, 343], "q = (0, 0, 1/2)": [44, 44, 44, 44, 60, 60, 64, 64, 73, 73, 78, 78, 80, 80, 89, 89, 107, 107, 121, 121, 134, 134, 150, 150, 173, 173, 177, 177, 180, 180, 200, 200, 220, 220, 226, 226, 230, 230, 233, 233, 235, 235, 249, 249, 251, 251, 259, 259, 274, 274, 278, 278, 291, 291, 316, 316, 328, 328, 340, 340], "q = (1/2, 0, 1/2)": [44, 44, 48, 48, 56, 56, 57, 57, 84, 84, 86, 86, 86, 86, 89, 89, 105, 105, 106, 106, 141, 141, 145, 145, 175, 175, 175, 175, 182, 182, 195, 195, 214, 214, 214, 214, 232, 232, 233, 233, 249, 249, 252, 252, 254, 254, 259, 259, 271, 271, 272, 272, 296, 296, 313, 313, 330, 330, 341, 341], "q = (0, 1/2, 1/2)": [70, 70, 74, 74, 80, 80, 91, 91, 94, 94, 98, 98, 101, 101, 105, 105, 121, 121, 135, 135, 143, 143, 158, 158, 185, 185, 191, 191, 203, 203, 204, 204, 216, 216, 218, 218, 232, 232, 233, 233, 242, 242, 249, 249, 256, 256, 259, 259, 279, 279, 292, 292, 298, 298, 300, 300, 322, 322, 326, 326], "q = (0, 1/2, 0)": [71, 71, 72, 72, 81, 81, 88, 88, 94, 94, 96, 96, 102, 102, 107, 107, 118, 118, 141, 141, 144, 144, 154, 154, 191, 191, 192, 192, 193, 193, 206, 206, 218, 218, 222, 222, 229, 229, 230, 230, 238, 238, 250, 250, 258, 258, 266, 266, 274, 274, 294, 294, 297, 297, 298, 298, 322, 322, 327, 327], "q = (1/2, 1/2, 0)": [71, 71, 71, 71, 89, 89, 89, 89, 96, 96, 96, 96, 101, 101, 101, 101, 126, 126, 126, 126, 152, 152, 152, 152, 195, 195, 195, 195, 197, 197, 197, 197, 216, 216, 216, 216, 231, 231, 231, 231, 244, 244, 244, 244, 264, 264, 264, 264, 282, 282, 282, 282, 301, 301, 301, 301, 324, 324, 324, 324], "q = (1/2, 1/2, 1/2)": [72, 72, 72, 72, 88, 88, 88, 88, 97, 97, 97, 97, 102, 102, 102, 102, 124, 124, 124, 124, 153, 153, 153, 153, 194, 194, 194, 194, 199, 199, 199, 199, 217, 217, 217, 217, 228, 228, 228, 228, 243, 243, 243, 243, 266, 266, 266, 266, 282, 282, 282, 282, 302, 302, 302, 302, 323, 323, 323, 323]}, "dispersion_cm-1": {"(ζ, 0, 0)": {"ζ = 0": [0, 0, 0, 48, 63, 64, 73, 75, 75, 77, 79, 81, 82, 83, 90, 92, 105, 119, 123, 124, 125, 131, 138, 158, 168, 173, 177, 180, 183, 184, 185, 203, 204, 220, 225, 228, 229, 231, 234, 234, 237, 248, 248, 248, 250, 255, 258, 260, 269, 278, 280, 285, 286, 297, 312, 313, 327, 333, 333, 345], "ζ = 1/4*": [20, 21, 38, 52, 54, 55, 74, 75, 75, 77, 81, 82, 82, 82, 89, 90, 103, 115, 119, 127, 127, 133, 141, 156, 168, 172, 178, 180, 183, 184, 185, 198, 206, 218, 225, 229, 230, 230, 234, 236, 239, 248, 248, 248, 251, 259, 260, 260, 265, 276, 279, 282, 292, 296, 313, 315, 323, 330, 338, 345], "ζ = 1/2": [38, 38, 39, 39, 63, 63, 74, 74, 75, 75, 76, 76, 81, 81, 87, 87, 106, 106, 125, 125, 129, 129, 149, 149, 170, 170, 181, 181, 182, 182, 191, 191, 211, 211, 225, 225, 232, 232, 233, 233, 245, 245, 248, 248, 257, 257, 259, 259, 268, 268, 281, 281, 296, 296, 316, 316, 323, 323, 343, 343]}, "(0, ζ, 0)": {"ζ = 0": [0, 0, 0, 48, 63, 63, 73, 75, 75, 77, 79, 81, 82, 83, 91, 92, 105, 119, 123, 124, 125, 131, 138, 158, 168, 173, 176, 183, 184, 185, 199, 203, 204, 206, 220, 229, 229, 231, 231, 234, 237, 248, 248, 248, 250, 255, 258, 260, 269, 278, 282, 286, 290, 297, 312, 317, 325, 333, 333, 345], "ζ = 1/4*": [55, 55, 56, 65, 76, 79, 83, 92, 92, 93, 93, 96, 102, 104, 107, 108, 117, 118, 123, 127, 129, 130, 135, 140, 179, 182, 183, 186, 195, 196, 198, 201, 208, 216, 221, 226, 226, 227, 229, 230, 237, 248, 248, 250, 264, 265, 268, 272, 276, 277, 281, 289, 291, 292, 299, 312, 316, 322, 326, 337], "ζ = 1/2": [71, 71, 72, 72, 81, 81, 88, 88, 94, 94, 96, 96, 102, 102, 107, 107, 118, 118, 141, 141, 144, 144, 154, 154, 191, 191, 192, 192, 193, 193, 206, 206, 218, 218, 222, 222, 229, 229, 230, 230, 238, 238, 250, 250, 258, 258, 266, 266, 274, 274, 294, 294, 297, 297, 298, 298, 322, 322, 327, 327]}, "(0, 0, ζ)": {"ζ = 0": [0, 0, 0, 48, 63, 63, 73, 75, 75, 77, 79, 81, 82, 83, 90, 92, 105, 119, 124, 125, 126, 131, 138, 158, 168, 173, 176, 177, 183, 184, 200, 204, 206, 220, 228, 229, 229, 229, 231, 234, 237, 248, 248, 248, 250, 255, 258, 260, 269, 272, 278, 282, 286, 290, 312, 318, 325, 333, 333, 345], "ζ = 1/4*": [22, 23, 33, 53, 61, 65, 65, 67, 72, 77, 79, 80, 82, 85, 90, 94, 99, 114, 120, 125, 130, 137, 138, 157, 169, 174, 176, 178, 182, 182, 197, 205, 212, 223, 223, 228, 229, 230, 231, 234, 237, 241, 248, 248, 252, 254, 258, 260, 267, 277, 277, 280, 288, 292, 313, 318, 326, 331, 335, 344], "ζ = 1/2": [44, 44, 44, 44, 60, 60, 64, 64, 73, 73, 78, 78, 80, 80, 89, 89, 107, 107, 121, 121, 134, 134, 150, 150, 173, 173, 177, 177, 180, 180, 200, 200, 220, 220, 226, 226, 230, 230, 233, 233, 235, 235, 249, 249, 251, 251, 259, 259, 274, 274, 278, 278, 291, 291, 316, 316, 328, 328, 340, 340]}}, "density_of_states": {"bin_width_cm-1": 20, "percent_of_modes": [0, 1, 3, 7, 12, 7, 7, 3, 2, 10, 7, 9, 8, 8, 6, 4, 6, 0]}, "mean_frequency_cm-1": 189, "mean_frequency_by_element_cm-1": {"Dy": 109, "S": 242}, "debye_temperature_of_the_mean_frequency_K": 362, "widest_gap_cm-1": 9, "branch_groups": [{"branches": 24, "range_cm-1": [0, 158], "kinetic_energy_percent": {"Dy": 92}}, {"branches": 36, "range_cm-1": [167, 345], "kinetic_energy_percent": {"S": 95}}], "zero_point_energy_meV_per_atom": 35.1, "vibrational_free_energy_meV_per_atom": {"50 K": 35, "100 K": 31, "200 K": 14, "298 K": -14, "600 K": -141, "1000 K": -369}, "vibrational_entropy_J_per_K_mol_atoms": {"50 K": 3.1, "100 K": 10.1, "200 K": 22.6, "298 K": 31.4, "600 K": 48.1, "1000 K": 60.7}, "isochoric_heat_capacity_J_per_K_mol_atoms": {"50 K": 6.3, "100 K": 14.2, "200 K": 21.0, "298 K": 23.0, "600 K": 24.4, "1000 K": 24.8}, "isochoric_specific_heat_at_298_K_J_per_g_K": 0.273, "mean_on_site_force_constant_N_per_m": {"Dy": 134, "S": 117}, "rms_displacement_along_one_axis_at_298_K_Å": {"Dy": 0.078, "S": 0.081}, "rms_displacement_along_one_axis_at_0_K_Å": {"Dy": 0.033, "S": 0.049}, "rms_displacement_by_axis_at_298_K_Å": {"Dy": {"a": 0.077, "b": 0.071, "c": 0.086}, "S": {"a": 0.079, "b": 0.081, "c": 0.084}}}, "measured": ["Measured: Debye temperature 370 K (α)."], "ground_state": {"method": "r²SCAN", "program": "our DFT code", "energy_above_hull_meV_per_atom": 7, "magnetic_order_without_4f_moments": "none"}, "notes_on_the_results": {"notes": ["The optical frequencies at Γ are without the shift of the longitudinal modes, which takes none above the highest.", "The zone's boundary is listed only where a wave doubles the cell. The softest mode there has 82% of its kinetic energy on Dy and 18% on S, and moves the atoms mostly along c. Dy moves furthest.", "The remaining notes are on the crystal's structure and ground state.", "The crystal lies 7 meV per atom above another structure of this formula, one built by analogy with a form of Tm₂S₃, in space group Ia-3.", "At its size, the gap in r²SCAN is typically 20 to 40% too narrow, by our tests, and can be under half the real one."]}, "run_times": {"this_property": ["Our DFT code, r²SCAN single point, 83 runs: from 15 s (20 atoms, 128 k-points) to 1.8 min (40 atoms, 64 k-points) on 16 vCPUs, summing to 95 min.", "Our DFT code, r²SCAN DFPT permittivity and Born charges with their ground state (20 atoms, 72 k-points, 504-point k-mesh for the field's response in a reduced basis): 4.3 min on 16 vCPUs (AMD EPYC).", "phonopy, phonon spectrum and thermal properties from given force constants (20 atoms): 3 s on 4 vCPUs (AMD EPYC).", "phonopy, phonon density of states from given force constants (20 atoms): 3 s on 4 vCPUs (AMD EPYC).", "phonopy, phonon dispersion from given force constants (20 atoms): 2 s on 4 vCPUs (AMD EPYC).", "Together these used 27 vCPU-hours."]}}